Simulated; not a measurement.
{"formula": "Hf2TaRh", "space_group": "P4/mmm", "property": "electric field gradients and quadrupole couplings", "method": {"name": "r²SCAN", "program": "dft", "known_error": "In our tests on 74 crystals, 83 quadrupole couplings of various elements lay typically 10% from the measured ones, and within 25% four times in five, though small ones can be far off."}, "notes": ["The gradients are for atoms at rest. Vzz is the tensor's principal value of largest size. A coupling is the size of eQVzz/h, for the isotope's tabulated quadrupole moment Q (Stone, IAEA, INDC(NDS)-0833, 2021).", "Spin–orbit coupling is left out, which can move the gradients at and beside Hf and Ta. In our tests it moved some heavy elements' by next to nothing, and Bi's in Bi₂Se₃ by over half."], "caution": "Some of these results are doubtful; see the notes after them.", "structure": {"cell": {"a": 3.254, "c": 6.97}, "sites": [["Hf", "2g", 0, 0, 0.2659], ["Ta", "1c", 0.5, 0.5, 0], ["Rh", "1d", 0.5, 0.5, 0.5]], "relaxed_in": "r²SCAN", "starting_structure": "a calculated one from the Alexandria database"}, "values": {"sites": {"Hf": {"Vzz_1e21_V_per_m2": 1.7, "asymmetry": 0.0, "Vzz_axis": "along c", "isotope": "177Hf", "quadrupole_coupling_size_MHz": 139, "highest_NQR_line_MHz": 29.7}, "Ta": {"Vzz_1e21_V_per_m2": 26.7, "asymmetry": 0.0, "isotope": "181Ta", "quadrupole_coupling_size_MHz": 2046, "highest_NQR_line_MHz": 438}, "Rh": {"Vzz_1e21_V_per_m2": -5.69, "asymmetry": 0.0}}}, "ground_state": {"method": "r²SCAN", "program": "dft", "energy_above_hull_meV_per_atom": 32, "magnetic_order": "none"}, "notes_on_the_results": {"notes": ["At Ta and Rh, a coarser mesh of k-points may change the gradient by up to a quarter, or by 0.04 × 10²¹ V/m² where it is small."]}, "run_times": {"this_property": ["r²SCAN single point with electric field gradients (4 atoms, 13,750 k-points): 22 s on 16 vCPUs (AMD EPYC).", "r²SCAN single point with electric field gradients (4 atoms, 5,184 k-points): 17 s on 4 vCPUs (AMD EPYC).", "Together these used 7.0 vCPU-minutes."]}}